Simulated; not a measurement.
{"material": "amorphous Zr₀.₇Si₀.₃O₁.₄₅N₀.₃₆ on GaN", "family": "amorphous insulators on GaN and silicon carbide", "design": {"channel": "GaN", "host": "Zr", "guest": "Si", "share": 0.3, "nitrogen": 0.2}, "what": "one cell of amorphous Zr₀.₇Si₀.₃O₁.₄₅N₀.₃₆", "formula": "Zr26N14O53Si11", "method": "Quenched from the melt with the learned potential PET-MAD, which also gave the vibrations, and relaxed with its cell in r²SCAN (our DFT code). The gap with vibrations is from one snapshot, so its difference from the gap at rest is noisy. A gap is at Γ. It passes over one filled level for every 20 anions, and up to as many empty ones that are spread over fewer than ten atoms. The optical permittivity is from r²SCAN in VASP.", "check_against_measurements": {"summary": "Barriers for holes were compared with 18 photoemission values from three groups, mostly of simple oxides on GaN. A change of insulator within one group's values was 0.63 eV off, against 1.03 eV for predicting no change, but among the metal oxides alone it was hardly better than predicting no change. Barriers for electrons failed the same check (1.6 eV off, no better than no change), and oxynitrides, the interface's own dipole and the other properties are unchecked.", "properties": {"barrier for holes": {"bar": "missed, with an error in a change of 0.63 eV, where 0.5 was allowed and predicting no change gives 1.03", "least_change_taken_as_resolved": "0.65 eV"}}, "failed": {"barrier for electrons": "an error in a change of 1.63 eV, against a bar of 0.50 and 1.60 for predicting no change"}}, "known_limit": "Against 12 measured cases on GaN and SiC, ten of this method's conduction edges were within about 0.8 eV, as often high as low. MgO's was about 3 eV too low, and that of an oxide of Al and Ti 1.5 eV too high. So a change in the barrier for electrons between insulators was no better than predicting none.", "caveats": ["By our own rule, a cell is partly crystallised if its cations' strongest Bragg peak is over half a perfect crystal's. Glassy ones have 0.15 to 0.4 of it, and some lie between.", "The hybrid's gaps of these glasses can miss those of real films by about 2 eV either way. Silica's is 9.9 eV against a measured 8.9 (Afanas'ev and Stesmans, 2000), and MgO's barriers on GaN are 2.3 eV for holes and 0.1 for electrons, against a measured 1.2 and 2.8 (Supardan and colleagues, 2019)."], "quench_ps": 13.8, "partly_crystallised": false, "density_g_cm3": 4.457, "optical_permittivity_zz": 4.233, "gap_ev": {"r2scan": 3.427, "hse06": 4.346, "dielectric_dependent_pbe0": 4.991, "dielectric_dependent_pbe0_with_vibrations": 4.663}, "cations": {"Si": {"anions_around": 4.091, "median_bond_angstrom": 1.653}, "Zr": {"anions_around": 5.962, "median_bond_angstrom": 2.13}}, "largest_force_left_ev_angstrom": 0.032, "structure_from_learned_potential": {"lattice_angstrom": [[11.181, 0.0, 0.0], [0.0, 11.181, 0.0], [0.0, 0.0, 11.181]], "sites_fractional": [["Si", 0.0433, 0.5938, 0.999], ["Si", 0.2824, 0.4882, 0.0657], ["O", 0.6309, 0.933, 0.0003], ["O", 0.9018, 0.7979, 0.3644], ["O", 0.9318, 0.528, 0.9301], ["O", 0.3731, 0.57, 0.4322], ["N", 0.1337, 0.5296, 0.4546], ["Zr", 0.9931, 0.8585, 0.9338], ["O", 0.2631, 0.4768, 0.2124], ["Zr", 0.4571, 0.7853, 0.6823], ["Si", 0.6974, 0.6356, 0.6555], ["O", 0.0116, 0.629, 0.1393], ["Zr", 0.1568, 0.9833, 0.5592], ["Zr", 0.6983, 0.8222, 0.8935], ["Si", 0.4079, 0.1182, 0.9498], ["Zr", 0.0666, 0.5252, 0.2819], ["O", 0.5533, 0.8396, 0.3386], ["O", 0.9915, 0.3643, 0.5856], ["O", 0.4655, 0.7861, 0.1031], ["N", 0.7232, 0.2733, 0.2596], ["O", 0.393, 0.0019, 0.8657], ["Si", 0.8326, 0.6809, 0.4176], ["Zr", 0.133, 0.7072, 0.7425], ["O", 0.4417, 0.2281, 0.861], ["Zr", 0.0455, 0.8539, 0.2729], ["O", 0.1127, 0.8013, 0.5481], ["N", 0.5558, 0.6168, 0.583], ["Zr", 0.7663, 0.1156, 0.3484], ["O", 0.5903, 0.1336, 0.4427], ["O", 0.693, 0.0048, 0.2389], ["O", 0.7573, 0.1802, 0.0297], ["O", 0.9929, 0.8286, 0.7509], ["O", 0.9224, 0.1341, 0.2354], ["O", 0.8175, 0.3394, 0.8896], ["Zr", 0.8092, 0.1496, 0.8495], ["O", 0.2969, 0.6466, 0.6537], ["Zr", 0.7298, 0.4546, 0.317], ["Zr", 0.0942, 0.0939, 0.0301], ["O", 0.1573, 0.9757, 0.8937], ["O", 0.4085, 0.0114, 0.274], ["N", 0.4448, 0.3419, 0.5282], ["N", 0.1187, 0.1839, 0.5248], ["Zr", 0.8736, 0.8821, 0.6227], ["Zr", 0.4056, 0.4982, 0.6284], ["O", 0.1484, 0.4922, 0.0146], ["O", 0.0141, 0.3539, 0.2614], ["O", 0.3231, 0.0482, 0.4979], ["Zr", 0.616, 0.27, 0.556], ["O", 0.4367, 0.7529, 0.8614], ["O", 0.266, 0.8767, 0.7077], ["O", 0.7519, 0.9914, 0.5295], ["O", 0.5502, 0.4979, 0.3104], ["O", 0.2719, 0.2575, 0.3631], ["Zr", 0.4818, 0.9673, 0.4499], ["O", 0.2401, 0.1026, 0.7083], ["Zr", 0.5475, 0.9361, 0.1604], ["Zr", 0.2917, 0.2219, 0.561], ["O", 0.1603, 0.1253, 0.2014], ["N", 0.5841, 0.3851, 0.9858], ["N", 0.0573, 0.5489, 0.7019], ["Zr", 0.7275, 0.4975, 0.9528], ["O", 0.1619, 0.723, 0.3021], ["N", 0.5354, 0.945, 0.6294], ["Si", 0.4559, 0.3663, 0.9099], ["O", 0.8457, 0.77, 0.9686], ["O", 0.0923, 0.9863, 0.3808], ["O", 0.6115, 0.651, 0.9734], ["O", 0.0204, 0.2502, 0.0185], ["O", 0.6385, 0.7446, 0.738], ["Si", 0.9792, 0.1976, 0.5897], ["Zr", 0.3873, 0.406, 0.3441], ["Zr", 0.0663, 0.1895, 0.3426], ["Zr", 0.9099, 0.4343, 0.7581], ["O", 0.4425, 0.4518, 0.7939], ["N", 0.7652, 0.9516, 0.7601], ["O", 0.2772, 0.1393, 0.0151], ["O", 0.9377, 0.0413, 0.9258], ["N", 0.4905, 0.1081, 0.0753], ["N", 0.8049, 0.7049, 0.5647], ["O", 0.7918, 0.4526, 0.127], ["O", 0.4592, 0.2933, 0.2243], ["O", 0.2325, 0.3927, 0.6229], ["Zr", 0.5301, 0.6698, 0.4034], ["Si", 0.6687, 0.0186, 0.6554], ["Si", 0.4686, 0.6955, 0.9911], ["Zr", 0.6083, 0.25, 0.1115], ["N", 0.1056, 0.7092, 0.922], ["O", 0.8997, 0.1888, 0.465], ["O", 0.0466, 0.9205, 0.1078], ["O", 0.7062, 0.6504, 0.3502], ["N", 0.6705, 0.1661, 0.7004], ["O", 0.9266, 0.2246, 0.7259], ["Zr", 0.3412, 0.1549, 0.2002], ["Si", 0.2648, 0.9906, 0.7988], ["N", 0.7524, 0.527, 0.7479], ["O", 0.3916, 0.7975, 0.4927], ["Si", 0.1039, 0.461, 0.5873], ["O", 0.8983, 0.5568, 0.3653], ["Zr", 0.2299, 0.689, 0.4659], ["Zr", 0.8826, 0.2852, 0.1232], ["O", 0.3713, 0.5943, 0.0274], ["O", 0.3437, 0.3721, 0.0053], ["O", 0.9876, 0.0324, 0.6141], ["O", 0.7207, 0.391, 0.4841]]}, "structure_after_r2scan": {"lattice_angstrom": [[11.378, -0.072, -0.019], [-0.072, 11.175, 0.244], [-0.019, 0.244, 10.921]], "sites_fractional": [["Si", 0.0502, 0.5846, 0.9903], ["Si", 0.2845, 0.4866, 0.0601], ["O", 0.6369, 0.9262, 0.014], ["O", 0.9012, 0.8019, 0.3615], ["O", 0.9383, 0.5204, 0.9252], ["O", 0.3775, 0.5726, 0.4244], ["N", 0.1402, 0.5365, 0.4549], ["Zr", 0.9907, 0.8527, 0.93], ["O", 0.2644, 0.4753, 0.209], ["Zr", 0.4632, 0.7794, 0.6863], ["Si", 0.6959, 0.6307, 0.6539], ["O", 0.0207, 0.6142, 0.1324], ["Zr", 0.1506, 0.9851, 0.5674], ["Zr", 0.6912, 0.815, 0.9], ["Si", 0.3984, 0.1244, 0.9433], ["Zr", 0.0615, 0.5214, 0.2866], ["O", 0.5645, 0.8548, 0.3428], ["O", 0.9971, 0.3673, 0.5864], ["O", 0.4758, 0.7648, 0.1307], ["N", 0.7312, 0.2795, 0.2606], ["O", 0.3889, 0.0056, 0.8656], ["Si", 0.8316, 0.683, 0.4168], ["Zr", 0.1359, 0.7068, 0.7357], ["O", 0.4351, 0.2363, 0.8512], ["Zr", 0.047, 0.8636, 0.2794], ["O", 0.126, 0.8016, 0.5409], ["N", 0.5576, 0.617, 0.5775], ["Zr", 0.7698, 0.1211, 0.3514], ["O", 0.5838, 0.1379, 0.453], ["O", 0.6559, 0.0514, 0.2333], ["O", 0.759, 0.1701, 0.0339], ["O", 0.9994, 0.8319, 0.7404], ["O", 0.917, 0.1285, 0.2373], ["O", 0.8242, 0.3347, 0.9024], ["Zr", 0.8062, 0.1441, 0.8534], ["O", 0.3022, 0.647, 0.6553], ["Zr", 0.7287, 0.4605, 0.3106], ["Zr", 0.0907, 0.0921, 0.0249], ["O", 0.1571, 0.9663, 0.9007], ["O", 0.3938, 0.0061, 0.2751], ["N", 0.4406, 0.343, 0.5274], ["N", 0.1152, 0.1889, 0.525], ["Zr", 0.8668, 0.8836, 0.6253], ["Zr", 0.4046, 0.4983, 0.6247], ["O", 0.1571, 0.4869, 0.9972], ["O", 0.0116, 0.3535, 0.2567], ["O", 0.319, 0.0482, 0.505], ["Zr", 0.61, 0.2716, 0.5622], ["O", 0.4604, 0.7711, 0.877], ["O", 0.2671, 0.873, 0.7138], ["O", 0.7507, 0.9987, 0.5282], ["O", 0.5522, 0.5028, 0.3], ["O", 0.2703, 0.2595, 0.3592], ["Zr", 0.4766, 0.9749, 0.4514], ["O", 0.2305, 0.0995, 0.7121], ["Zr", 0.5373, 0.9364, 0.1625], ["Zr", 0.2866, 0.2233, 0.5592], ["O", 0.157, 0.1211, 0.1993], ["N", 0.592, 0.3683, 0.9879], ["N", 0.0606, 0.5475, 0.7036], ["Zr", 0.7239, 0.492, 0.9499], ["O", 0.164, 0.7354, 0.2937], ["N", 0.5376, 0.9396, 0.633], ["Si", 0.4639, 0.3667, 0.9111], ["O", 0.8426, 0.7611, 0.9602], ["O", 0.0869, 0.9949, 0.3879], ["O", 0.6114, 0.6399, 0.9862], ["O", 0.0202, 0.2485, 0.0167], ["O", 0.6392, 0.7325, 0.7421], ["Si", 0.9782, 0.2008, 0.591], ["Zr", 0.3944, 0.4063, 0.3369], ["Zr", 0.0628, 0.1888, 0.3393], ["Zr", 0.9126, 0.4312, 0.7585], ["O", 0.4557, 0.4623, 0.7951], ["N", 0.7628, 0.9449, 0.7629], ["O", 0.2692, 0.1465, 0.0058], ["O", 0.9399, 0.0373, 0.9182], ["N", 0.4776, 0.1047, 0.0713], ["N", 0.8035, 0.707, 0.5659], ["O", 0.7968, 0.4606, 0.1234], ["O", 0.4653, 0.2822, 0.2318], ["O", 0.2344, 0.3926, 0.6281], ["Zr", 0.5321, 0.6765, 0.3921], ["Si", 0.6668, 0.0172, 0.6577], ["Si", 0.4758, 0.692, 0.0054], ["Zr", 0.6109, 0.2256, 0.124], ["N", 0.1046, 0.7101, 0.9177], ["O", 0.8988, 0.1976, 0.4647], ["O", 0.0368, 0.9187, 0.1068], ["O", 0.7067, 0.656, 0.3475], ["N", 0.6694, 0.1602, 0.7079], ["O", 0.9208, 0.2267, 0.7271], ["Zr", 0.335, 0.1555, 0.1973], ["Si", 0.2623, 0.9848, 0.8037], ["N", 0.7528, 0.5182, 0.747], ["O", 0.3981, 0.7985, 0.488], ["Si", 0.1095, 0.4624, 0.59], ["O", 0.8961, 0.5604, 0.3668], ["Zr", 0.2398, 0.6949, 0.4553], ["Zr", 0.8794, 0.2917, 0.1099], ["O", 0.3677, 0.5983, 0.0178], ["O", 0.3552, 0.3738, 0.0103], ["O", 0.9824, 0.0365, 0.6165], ["O", 0.7142, 0.3919, 0.4834]]}, "run_times": ["r²SCAN and HSE06 on the channel's crystal in our DFT code (4 atoms): 11 s on 16 vCPUs (Intel Xeon).", "melt, quench and vibrations of the glass with PET-MAD, 6 runs (104 atoms): 2,156 to 2,627 s each on 4 vCPUs (AMD EPYC).", "r²SCAN relaxation of the glass in our DFT code, 6 runs (104 atoms): 199 to 451 s each on 16 vCPUs (AMD EPYC, Intel Xeon).", "levels of the glass in our DFT code, once with HSE06 and twice with dielectric-dependent PBE0, 6 runs (104 atoms): 193 to 361 s each on 16 vCPUs (AMD EPYC, Intel Xeon).", "melt and quench of the insulator on the channel with PET-MAD, 10 runs (289 atoms): 654 to 1,839 s each on 16 vCPUs (AMD EPYC, Intel Xeon).", "r²SCAN relaxation of the stack in our DFT code, 10 runs (379 atoms): 376 to 595 s each on 16 vCPUs (AMD EPYC, Intel Xeon)."]}